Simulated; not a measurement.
{"material": "amorphous Fe₈₀.₂B₁₁.₂Si₈.₆", "nominal_atomic_percent": {"B": 11.2, "Fe": 80.2, "Si": 8.6}, "how_its_cells_were_made": "The learned potential PET-OMat-S 1.0 cooled 4 melts of about 102 atoms (starting temperature 2500 to 3000 K) at 68 to 82 K/ps, with its pressure corrected to DFT's, to 45% of their starting temperature, and then to 300 K in a few ps. VASP, in r²SCAN at one k-point, with collinear spin from a ferromagnetic start, then relaxed each glass's atoms and volume at 0 K. So fast a quench leaves more disorder than a real glass has, and the composition may really crystallise or unmix.", "cell": "Number 4 of 4. One cell's values scatter about the glass's.", "atoms_in_the_cell": {"B": 12, "Fe": 83, "Si": 9}, "structure": {"method": "A learned potential's quench, relaxed in r²SCAN by VASP.", "cubic_cell_side_angstrom": 10.487, "positions_angstrom": {"B": [[7.59, 1.29, 7.77], [5.11, 7.58, 0.07], [9.15, 6.9, 9.8], [8.44, 8.44, 10.26], [3.74, 6.42, 3.72], [4.17, 2.04, 8.41], [8.41, 0.14, 6.6], [9.73, 0.88, 10.43], [0.1, 5.89, 1.93], [5.42, 5.41, 8.93], [1.37, 6.76, 8.5], [8.73, 5.17, 4.61]], "Fe": [[8.75, 8.68, 5.6], [0.5, 9.04, 4.3], [3.06, 7.49, 0.81], [3.04, 8.24, 3.17], [0.76, 0.37, 8.99], [3.44, 6.6, 9.1], [5.21, 3.43, 5.39], [8.47, 3.59, 7.84], [0.5, 7.47, 6.51], [0.28, 5.17, 5.67], [1.2, 2.9, 5.19], [6.77, 9.64, 7.37], [8.72, 10.23, 8.88], [7.77, 1.89, 9.76], [5.97, 3.17, 7.86], [9.22, 3.32, 5.31], [4.13, 1.44, 2.02], [2.11, 2.36, 8.92], [3.82, 4.11, 8.87], [7.26, 5.63, 8.09], [3.45, 0.8, 10.24], [5.09, 2.63, 10.29], [0.01, 8.31, 8.82], [6.78, 10.09, 4.99], [6.56, 9.1, 9.79], [0.0, 9.78, 6.91], [0.76, 6.72, 0.1], [8.61, 9.07, 3.19], [4.82, 5.33, 6.9], [4.68, 3.88, 2.73], [5.46, 5.63, 4.41], [2.23, 5.51, 7.06], [1.55, 4.76, 9.5], [5.57, 7.45, 8.22], [10.2, 2.84, 9.54], [6.99, 6.6, 10.27], [9.72, 0.65, 4.97], [10.26, 0.21, 2.39], [8.26, 7.85, 8.1], [5.71, 0.76, 8.68], [6.91, 5.18, 1.83], [6.72, 2.58, 1.64], [8.75, 6.35, 6.22], [2.29, 2.92, 2.8], [9.9, 6.77, 3.9], [8.18, 1.45, 3.33], [10.06, 5.71, 8.28], [4.29, 9.13, 9.29], [7.33, 1.96, 5.8], [4.6, 5.28, 0.37], [3.17, 0.25, 7.85], [3.45, 1.98, 4.64], [6.81, 8.2, 1.57], [1.74, 6.75, 4.46], [2.53, 8.32, 7.63], [5.02, 6.72, 2.11], [4.22, 10.23, 4.01], [5.02, 1.09, 6.39], [2.42, 9.6, 5.59], [0.7, 4.01, 1.18], [0.8, 7.96, 2.17], [9.07, 4.55, 2.67], [2.19, 10.09, 1.91], [9.19, 4.96, 0.12], [4.5, 9.28, 1.42], [10.42, 2.46, 3.18], [9.7, 1.64, 7.29], [5.5, 8.21, 3.88], [3.24, 3.04, 6.83], [7.51, 6.7, 3.74], [1.18, 1.51, 0.73], [9.17, 2.4, 1.22], [8.13, 10.4, 0.99], [3.74, 7.16, 5.73], [10.27, 9.36, 0.45], [6.34, 10.36, 2.63], [6.48, 7.33, 6.04], [5.74, 1.73, 3.88], [2.02, 9.18, 10.1], [3.1, 4.65, 4.75], [7.14, 4.69, 5.95], [2.57, 5.54, 2.08], [8.94, 7.08, 1.48]], "Si": [[1.49, 1.16, 6.62], [6.9, 4.15, 10.04], [3.0, 3.39, 0.62], [0.57, 3.63, 7.43], [0.87, 4.64, 3.51], [5.85, 0.58, 0.49], [4.69, 9.18, 6.45], [1.58, 0.75, 3.93], [7.08, 3.75, 3.8]]}}, "density": {"method": "The volume that VASP's r²SCAN gave after the learned potential's quench.", "known_error": "Against 31 measured amorphous metals it was 3% high on average, and its root-mean-square error in a change was 9%.", "g_per_cm3": 7.23}}